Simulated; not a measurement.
{"series": "A molecule breaks one of a surface atom's bonds (the etchant: HF; the proton's relay: HF; the surface: amorphous Si₃N₄ with 4.3 NH₂ and 4.3 NH per nm²; the site: 3; the bond: to *N (a back bond); the atom's bonds to the solid: 3)", "what_changes": "the atom's end groups", "about": "These values are gathered from the members' own records, and the series may have further members that aren't given here. A pair of members is compared in the methods that have both. The methods disagree on it if two put it in opposite orders, each by more than any stated margin, and it's otherwise too close to tell if one is within that margin. Signs are counted likewise. A percentage is null where the mean size is within the margin. Agreement between methods doesn't show that they're right.", "quantities": [{"quantity": "the reaction energy, in eV", "methods_and_checks": ["Plane-wave PAW DFT on slabs in VASP 6.6.1, with no zero-point terms. A learned potential proposed the structures, r²SCAN+rVV10 converged them, and any other method is a single point on those. Where 17 saddles from the same search were set against experiments, mostly for small molecules on silicon and metals, r²SCAN+rVV10's energy from the gas was off by 0.38 eV on average (70% of their mean size), and too low in 16. Against seven measured activation energies of eliminations from silanes, halodisilanes and germanes in the gas, r²SCAN+rVV10 with zero-point terms was off by 0.18 eV on average (8%), and missed our mark on the changes between like reactions (0.28 eV off, or about 100% of their mean size). On those molecules ωB97M-V (7%) and CCSD(T) (5%) met our marks. The highest step of one atom's removal didn't predict the measured activation energies of eight whole etches of Si and SiO₂, and missed our mark. Three of those, all by halogens or their atoms, had a stage for which no path to a stable product was found, and the other five were off by 0.8 eV on average (about 80%). These checks, and any counts of repeated searches, are from calculations in our DFT code, another code. The quickest 26 of 28 steps that were searched afresh in both codes had the same sort of outcome, though in one a search found only a part of the path. Their r²SCAN+rVV10 barriers and other energies differed by a mean 0.018 eV (under 2%), and by at most 0.05 eV but for two reaction energies (0.13 and 0.28 eV), whose searches probably found different products. The other 2 weren't compared. RPBE has no dispersion term, so can put a state that dispersion binds, as it does a large adsorbed molecule, far too high. The methods' agreement is therefore also counted without it."], "members": [{"member": "(NH₂)", "note": "Its own record lists a doubt.", "r²SCAN+rVV10": -1.23, "HSE06-D3(BJ)": -1.05, "rev-vdW-DF2": -1.04, "RPBE": -0.61}, {"member": "F", "note": "Its own record lists a doubt. In its adsorbed complex a proton is shared or has passed to a base.", "r²SCAN+rVV10": -1.23, "HSE06-D3(BJ)": -1.06, "rev-vdW-DF2": -1.03, "RPBE": -0.6}], "agreement": {"margin": 0.03, "all methods but RPBE": {"on_each_member's_sign": {"agree": 2, "disagree": 0}, "on_each_pair's_order": {"agree": 0, "disagree": 0, "too_close_to_tell": 1}}, "all methods": {"on_each_member's_sign": {"agree": 2, "disagree": 0}, "on_each_pair's_order": {"agree": 0, "disagree": 0, "too_close_to_tell": 1}}, "HSE06-D3(BJ) against r²SCAN+rVV10": {"on_each_member's_sign": {"agree": 2, "disagree": 0}, "on_each_pair's_order": {"agree": 0, "disagree": 0, "too_close_to_tell": 1}, "mean_difference": 0.175, "mean_absolute_difference_as_percent_of_the_mean_size": 14.2, "mean_absolute_difference_in_changes_between_members_as_percent_of_their_mean_size": null}, "rev-vdW-DF2 against r²SCAN+rVV10": {"on_each_member's_sign": {"agree": 2, "disagree": 0}, "on_each_pair's_order": {"agree": 0, "disagree": 0, "too_close_to_tell": 1}, "mean_difference": 0.195, "mean_absolute_difference_as_percent_of_the_mean_size": 15.9, "mean_absolute_difference_in_changes_between_members_as_percent_of_their_mean_size": null}, "RPBE against r²SCAN+rVV10": {"on_each_member's_sign": {"agree": 2, "disagree": 0}, "on_each_pair's_order": {"agree": 0, "disagree": 0, "too_close_to_tell": 1}, "mean_difference": 0.625, "mean_absolute_difference_as_percent_of_the_mean_size": 50.8, "mean_absolute_difference_in_changes_between_members_as_percent_of_their_mean_size": null}}}]}